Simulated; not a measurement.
{"formula": "LaInO3", "space_group": "Pnma", "property": "the gap in a hybrid whose exact exchange follows the crystal's screening at every distance", "method": {"name": "a range-separated dielectric-dependent hybrid, starting from the crystal as relaxed in r²SCAN", "program": "dft", "run_in": "DD-RSH-CAM with spin–orbit coupling", "in_general": "DD-RSH-CAM (Chen et al., 2018, Phys. Rev. Materials 2, 073803) has full exact exchange at short range, and at long range a share 1/ε∞, by r²SCAN. Elements beyond Ni bring spin–orbit coupling, except beside some lanthanides. Zero-point motion is omitted. On 37 semiconductors without O or Cu, at measured cells, its mean error was 0.16 eV, and plain HSE06's 0.22. Many oxides' gaps are 0.5 to 1 eV too wide. The DFT code gives the permittivity, the screening and the levels. Our own scripts fit the range, and find the band edges, taking levels between the k-mesh's points from a like hybrid of shorter range."}, "notes": ["The DFT code calculated the crystal as relaxed in r²SCAN, with no atom moved, and made its orbitals self-consistent in the dielectric-dependent hybrid DD-RSH-CAM. Here its share of exact exchange falls from 100% at short range to 22.3% at long range, and the rest is PBE's. The share is half way down when two electrons are 0.34 Å apart."], "values": {"band_gap_by_DD-RSH-CAM_in_eV": 5.27, "excess_of_the_least_direct_gap_over_the_band_gap_by_DD-RSH-CAM_in_eV": 0, "electronic_permittivity_by_r²SCAN": 4.48, "inverse_range_of_the_screening_in_Å⁻¹": 1.42}, "structure": {"cell": {"a": 5.95, "b": 8.251, "c": 5.735}, "sites": [["La", "4c", 0.0533, 0.25, 0.4845], ["In", "4a", 0, 0, 0], ["O", "4c", 0.4552, 0.25, 0.6129], ["O", "8d", 0.1983, 0.5597, 0.696]], "relaxed_in": "r²SCAN", "starting_structure": "a measured one from the Crystallography Open Database"}, "notes_on_the_results": {"notes": ["The share at long range is the inverse of the electronic permittivity, which by perturbation theory in r²SCAN is 4.48, the mean of the principal values 4.39, 4.51 and 4.53.", "The inverse range, μ = 1.42 Å⁻¹, is fitted to the screening, as calculated at 1172 wavevectors in the random-phase approximation on r²SCAN's bands.", "Band gap in DD-RSH-CAM, with spin–orbit coupling: 5.27 eV, direct, at Γ. Without the coupling the band gap is 5.28 eV. The change that the coupling makes was found on a coarser k-mesh."]}, "run_times": {"this_calculation": ["r²SCAN DFPT permittivity and Born charges with their ground state (20 atoms, 36 k-points, further k-points of its own for the field's response): 65 s on 4 vCPUs (Intel Xeon).", "RPA@r²SCAN dielectric matrix at one q-point with its ground state (20 atoms, 2 k-points, 1,174 empty bands, 150 eV screening cutoff): 25 s on 16 vCPUs (AMD EPYC).", "DD-RSH-CAM single point, 2 runs (20 atoms): 38 s (24 k-points) and 57 s (3×3×3 k-mesh) on 16 vCPUs.", "DD-RSH-CAM's screened stand-in single point with band energies, 2 runs (20 atoms): 83 s (24 k-points, bands at 5 k-points) and 99 s (3×3×3 k-mesh, bands at 8 k-points) on 16 vCPUs (AMD EPYC).", "r²SCAN+SOC single point with band energies (20 atoms, 24 k-points, with a search for the band edges over many further k-points): 20 s on 16 vCPUs (AMD EPYC).", "DD-RSH-CAM+SOC single point (20 atoms, 3×3×3 k-mesh): 13 min on 16 vCPUs (Intel Xeon).", "Together these used 5.0 vCPU-hours."]}}